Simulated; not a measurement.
{"formula": "C17H18N2O2", "space_group": "P-1", "property": "orbital make-up of the electronic states", "method": {"name": "r²SCAN+rVV10, with Löwdin's projections of the states", "program": "our DFT code", "known_error": "In our tests on 61 crystals, our DFT code and VASP agreed within 0.05 eV on a centre and 1 point on a share nine times in ten, but another choice of orbitals often changes a share by 10 to 60% of itself, and typically moves a centre by 0.1 eV, or by 0.3 for an early metal's d and 0.7 for a metal's p."}, "notes": ["Our DFT code projects the states on free atoms' orbitals, made orthogonal by Löwdin's method, and our own script averages over energy, so counts and shares are approximate.", "A shell's centre is the mean energy of the middle 80% of its filled states, over all its element's atoms, and its marks are the means around their 10% and 90% points. Its count includes its share of the bonds, so a formally empty shell has one too.", "Energies are from the valence-band top, and states are counted down to −12 eV. A shell may have gaps between its marks, so its centre is a mean and needn't be a level. Weight in a distant band can pull a mark far out, and the centre too.", "The shares of the highest filled and the lowest empty state are means over any states that are degenerate with them. Those within 0.3 eV can differ, since a flatter band nearby can outweigh that state.", "The rest of the states lies in shells that aren't named, such as most elements' outer s, or in no orbital, as between the atoms.", "The remaining notes are on the crystal's structure and ground state.", "In a crystal of molecules, the gap in r²SCAN+rVV10 was typically 35 to 45% narrower than by G₀W₀ in our tests."], "caution": "Some of these results are doubtful; see the notes after them.", "values": {"filled_shells": {"C 2p": {"electrons_per_atom": 2.8, "centre_eV": -5.12, "lower_mark_eV": -9.3, "upper_mark_eV": -1.6}, "H 1s": {"electrons_per_atom": 0.7, "centre_eV": -5.49, "lower_mark_eV": -9.6, "upper_mark_eV": -2.8}, "O 2p": {"electrons_per_atom": 4.7, "centre_eV": -3.08, "lower_mark_eV": -6.6, "upper_mark_eV": -0.8}, "N 2p": {"electrons_per_atom": 3.1, "centre_eV": -5.3, "lower_mark_eV": -10.1, "upper_mark_eV": -0.8}}, "shares_within_0.3_eV_of_the_valence_band_top_percent": {"C 2p": 50, "O 2p": 24, "N 2p": 22, "H 1s": 3, "the rest": 2}, "shares_within_0.3_eV_of_the_conduction_band_bottom_percent": {"C 2p": 72, "N 2p": 17, "H 1s": 3, "O 2p": 2, "the rest": 6}, "shares_of_the_highest_filled_state_percent": {"C 2p": 48, "N 2p": 24, "O 2p": 24, "H 1s": 3, "the rest": 2}, "shares_of_the_lowest_empty_state_percent": {"C 2p": 71, "N 2p": 17, "H 1s": 4, "O 2p": 2, "the rest": 6}}, "structure": {"cell": {"a": 5.43, "b": 11.361, "c": 11.847, "alpha": 72.1, "beta": 84.77, "gamma": 83.8}, "sites": [["C", "2i", 0.013, 0.1452, 0.1068], ["C", "2i", 0.0108, 0.4863, 0.3585], ["C", "2i", 0.0721, 0.3551, 0.9651], ["C", "2i", 0.0608, 0.7086, 0.3384], ["C", "2i", 0.1009, 0.722, 0.9389], ["C", "2i", 0.0879, 0.3742, 0.3367], ["C", "2i", 0.122, 0.9568, 0.683], ["C", "2i", 0.1611, 0.5851, 0.3219], ["C", "2i", 0.2803, 0.0417, 0.6008], ["C", "2i", 0.3256, 0.9873, 0.8455], ["C", "2i", 0.318, 0.3589, 0.2783], ["C", "2i", 0.3279, 0.8655, 0.2138], ["C", "2i", 0.365, 0.814, 0.4214], ["C", "2i", 0.391, 0.569, 0.2639], ["C", "2i", 0.4521, 0.0938, 0.6427], ["C", "2i", 0.4773, 0.0655, 0.7657], ["C", "2i", 0.4688, 0.4568, 0.2422], ["H", "2i", -0.036, 0.6948, 0.4259], ["H", "2i", -0.0155, 0.4476, 0.9234], ["H", "2i", -0.0295, 0.2978, 0.3638], ["H", "2i", 0.0757, 0.2479, 0.728], ["H", "2i", 0.0535, 0.1057, 0.0335], ["H", "2i", 0.1695, 0.5019, 0.5966], ["H", "2i", 0.1199, 0.3103, 0.8956], ["H", "2i", 0.1358, 0.6832, 0.8646], ["H", "2i", 0.1831, 0.142, 0.1502], ["H", "2i", 0.2443, 0.3652, 0.0013], ["H", "2i", 0.2789, 0.7224, 0.9753], ["H", "2i", 0.2497, 0.0617, 0.5073], ["H", "2i", 0.2298, 0.8509, 0.4793], ["H", "2i", 0.3331, 0.9625, 0.9415], ["H", "2i", 0.3519, 0.5529, 0.8036], ["H", "2i", 0.3761, 0.2709, 0.2617], ["H", "2i", 0.4567, 0.7267, 0.476], ["H", "2i", 0.4901, 0.3553, 0.7664], ["O", "2i", 0.0377, 0.0966, 0.3457], ["O", "2i", 0.249, 0.8657, 0.1196], ["N", "2i", 0.1527, 0.9359, 0.8055], ["N", "2i", 0.2444, 0.7955, 0.3237]], "relaxed_in": "r²SCAN+rVV10", "starting_structure": "a measured one from the Crystallography Open Database"}, "ground_state": {"method": "r²SCAN+rVV10", "program": "our DFT code", "energy_above_hull_meV_per_atom": 151, "magnetic_order": "none"}, "notes_on_the_results": {"notes": ["What a shell has below the lowest energy that is counted, as in the 2s bands of N, O and F, is left out, so its count can be short. That limit may run through a band here, so the marks and centres of N 2p may depend on it.", "The remaining notes are on the crystal's structure and ground state.", "Its volume ends 5% smaller than in the measured structure from which it began. The calculation leaves out thermal and zero-point expansion."]}, "run_times": {"this_property": ["Our DFT code, r²SCAN+rVV10 single point with density of states (78 atoms, 45 k-points, 330-point k-mesh for the density of states): 5.3 min on 16 vCPUs (Intel Xeon)."]}}